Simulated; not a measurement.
{"formula": "WC", "space_group": "P-6m2", "property": "shifts of the vibrations at Γ with pressure", "method": {"name": "harmonic modes at Γ, from force constants by perturbation theory in r²SCAN, in cells with 2% less and more volume, with the shape and atoms relaxed", "program": "The DFT code, with our own scripts for the modes and their slopes", "known_error": "In our only test on a metal, Sb, the slope was nearly twice the measured one, while in 14 insulators without moments, half of 62 measured slopes, all under 10 cm⁻¹ per GPa, were met within 0.4."}, "notes": ["A Grüneisen parameter is −d ln ν/d ln V, and a slope is that times the frequency over the bulk modulus, both at zero pressure and 0 K.", "In our tests, two codes' Grüneisen parameters differed by up to 0.15 for lines above 170 cm⁻¹, and mostly by up to 0.4 for those from 90 to 150, and none under 90 was compared.", "The k-points can move a metal's low modes far: in our tests a denser mesh raised one by half in one metal, and made a large imaginary one real in another.", "The values leave out spin–orbit coupling."], "caution": "Some of these results are doubtful; see the notes after them.", "structure": {"cell": {"a": 2.912, "c": 2.836}, "sites": [["W", "1a", 0, 0, 0], ["C", "1d", "1/3", "2/3", 0.5]], "relaxed_in": "r²SCAN", "starting_structure": "a measured one from the Crystallography Open Database"}, "values": {"highest_mode_slope_cm-1_per_GPa": 2.5, "highest_mode_gruneisen_parameter": 1.61, "least_gruneisen_parameter_of_modes_from_50_cm-1": 1.61, "modes": [{"frequency_cm-1": 569, "symmetry": "A2″", "allowed_in": "infrared", "gruneisen_parameter": 2.38, "slope_cm-1_per_GPa": 3.4, "kinetic_energy_and_motion": "C 94%"}, {"frequency_cm-1": 619, "symmetry": "E′", "allowed_in": "Raman and infrared", "gruneisen_parameter": 1.61, "slope_cm-1_per_GPa": 2.5, "kinetic_energy_and_motion": "C 94%"}], "bulk_modulus_GPa": 401, "percent_change_of_axes_for_1_percent_of_volume": {"a": 0.36, "c": 0.27}}, "measured": ["Measured: bulk modulus 383 GPa (ceramic, hot-pressed, 2.8 wt% W2C, about 1% porosity).", "Measured: bulk modulus 383.8 GPa (polycrystal, ultrasonic velocities to 14 GPa).", "Measured: bulk modulus 397 GPa (powder, synchrotron XRD in a diamond anvil cell)."], "ground_state": {"method": "r²SCAN", "program": "dft", "energy_above_hull_meV_per_atom": 0, "magnetic_order": "none"}, "notes_on_the_results": {"notes": ["If it's really a metal, free electrons largely hide the infrared lines.", "A separate calculation of its harmonic spectrum, by frozen waves, found no imaginary mode at its own wavevectors."]}, "run_times": {"this_property": ["r²SCAN relaxation in a fixed cell, 5 runs (2 atoms, 23×23×23 k-mesh, 1 step): 7 to 8 s each on 4 vCPUs (AMD EPYC), summing to 37 s.", "r²SCAN DFPT Γ-point phonons with their ground state, 3 runs (2 atoms, 11,132 k-points): 29 to 32 s each on 16 vCPUs (AMD EPYC), summing to 90 s.", "Together these used 26 vCPU-minutes."]}}